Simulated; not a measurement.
{"material": "amorphous SiO₂/largely crystalline HfO₂ with an oxide layer of 50% Ga and 50% Yb", "family": "dipole layers between amorphous silica and largely crystalline hafnia", "design": {"dopant": "Ga", "codopant": "Yb", "share": 50}, "added_cations_1e14_per_cm2": {"Ga": 3.63, "Yb": 3.63}, "method": "Learned potentials made this structure. NEP89 quenched the two films, and PET-MAD relaxed them, and then, with every mass set to 25 u, melted the middle of the stack at 5000 K, held it at 3200 K for 4.5 ps, cooled it to 1400 K in 9 ps and then to 100 K, and relaxed it. r²SCAN in VASP at 420 eV (PAW, Γ point, dipole correction) then relaxed it for up to 12 steps, towards 0.12 eV/Å. Atoms tagged 0 stayed where the potentials put them, and those tagged 2 moved as one body. A threshold shift is the vacuum step of a blank, which is the same stack with a layer of HfO₂, less this stack's. The learned potential is poor for open 4f shells, so it melted Lu in place of Yb, and only the DFT relaxation tells the two apart. There Yb is trivalent, with its 4f electrons held in the core, so their levels are left out of the gap. Our DFT code has no PAW file of Eu, Gd or Yb with 4f in the core, so VASP calculated these cells. The undoped ones are our DFT code's.", "check_against_measurements": "This method missed its check: for six elements, differences between mean shifts were 0.32 V off, where 0.25 was allowed and predicting no change gives 0.44. That supports a large change's direction, and not its size. The other quantities are unchecked. No measured shift was compared for Ga. No measured shift was compared for Yb.", "limits": "There is no silicon channel, gate metal or fixed charge, and the layer was put at the interface by hand. The potentials have no explicit long-range electrostatics. PET-MAD's energies favour large dipoles more than r²SCAN's do, so it probably exaggerates differences between layers. The slab's free faces can set its gap. The melt's height is fixed by an assumed volume for each oxide, which the added thickness mostly repeats.", "note": "This is one small glass. Its step scatters from glass to glass by 0.6 to 1.2 V, depending on the layer, so only the mean of many is a prediction. A state's shares are of its weight inside VASP's PAW spheres, and another division would give other shares.", "zero_of_the_shifts": "The blank only adds HfO₂ to HfO₂, which should shift nothing, yet its vacuum step lies 0.26 ± 0.05 V from that of the stack with no layer, for an unknown cause. So the zero of these shifts is unsure by about that much, and those from the blank were mostly more negative than the measured ones.", "threshold_shift_of_all_cells_V": {"mean": 0.029, "standard_error": 0.077, "cells": 128, "mean_from_the_stack_with_no_layer": 0.294}, "r2SCAN": {"vacuum_step_hafnia_less_silica_eV": -0.057, "slab_gap_eV": 4.158, "highest_filled_state_shares": {"O": 0.92, "Si": 0.0, "Hf": 0.06, "Yb": 0.0, "Ga": 0.02}, "lowest_empty_state_shares": {"O": 0.43, "Si": 0.16, "Hf": 0.16, "Yb": 0.13, "Ga": 0.12}, "threshold_shift_V": -0.491, "largest_force_left_eV_per_angstrom": 0.39, "dopants": {"Ga": {"effective_coordination_number": 3.98, "oxygen_bond_angstrom": 1.879, "share_of_its_oxygens_on_Si": 0.08, "share_of_its_oxygens_on_Hf": 0.85}, "Yb": {"effective_coordination_number": 4.92, "oxygen_bond_angstrom": 2.185, "share_of_its_oxygens_on_Si": 0.65, "share_of_its_oxygens_on_Hf": 0.53}}, "Si_O_Si_bridges": 40, "oxygens_on_one_Si": 16, "O_O_bonds": 0}, "structure_from_the_learned_potentials": {"cell_angstrom": [10.5, 10.5, 29.0], "elements": "O O Si Si O O O O O Si O O O Si Si Si O O Si O Si O O Si O Si O Si O O O O O O O Si Si O Si O Si Si Si O O O Si Si O Si O O O O Si O O Si O O O O O O Si O O O O O Si O Hf O O O O Hf Hf Hf O O O O O Hf O Hf O Hf O O O O Hf Hf O O Hf O O O Hf Hf Hf O O O O Hf O O Hf O O Hf Hf O O O O O O O O Hf O Hf O O O O Hf O O O Hf Hf O Hf O O Hf O O O O Yb Ga Ga Ga O O O O Yb O O O Ga Yb O Yb O", "tags": "01011100010100111110101100111011011000000010000101000001101110110101001122121222111121212111222212121112122211222112112212211112111212212221121211111111111111111111", "positions_angstrom": [[4.548, 9.423, 6.289], [9.78, 3.415, 9.401], [1.286, 8.733, 8.898], [0.512, 2.424, 9.86], [4.915, 9.744, 12.503], [3.716, 0.452, 10.37], [8.358, 1.677, 8.459], [8.595, 7.397, 7.752], [8.01, 4.345, 7.564], [4.663, 6.992, 10.144], [7.079, 8.586, 5.799], [0.381, 1.247, 11.006], [4.397, 6.359, 8.676], [4.321, 5.8, 7.179], [4.198, 7.647, 16.033], [3.742, 9.713, 11.427], [8.633, 8.867, 9.858], [5.528, 3.164, 17.879], [9.346, 6.704, 15.268], [0.946, 1.65, 8.441], [9.369, 7.521, 9.148], [2.76, 8.645, 8.21], [5.981, 1.405, 9.711], [4.141, 4.304, 11.756], [8.089, 6.135, 5.573], [7.242, 4.876, 6.22], [7.561, 8.084, 12.294], [4.394, 1.799, 9.763], [3.727, 8.218, 10.711], [6.336, 0.711, 5.317], [2.716, 6.973, 16.163], [4.631, 5.746, 11.178], [6.229, 2.314, 7.356], [4.153, 8.802, 14.861], [2.717, 4.473, 12.502], [0.662, 1.818, 6.83], [0.393, 9.435, 6.223], [3.767, 2.085, 8.291], [6.037, 2.273, 5.759], [2.039, 2.406, 6.254], [8.977, 3.139, 8.028], [6.831, 1.205, 8.357], [0.845, 10.294, 11.559], [0.237, 0.528, 5.924], [6.647, 10.227, 7.736], [4.456, 2.57, 5.618], [3.451, 2.866, 6.873], [7.579, 7.896, 10.703], [1.895, 8.942, 5.781], [1.152, 4.459, 11.999], [9.952, 2.892, 6.745], [6.951, 3.549, 5.247], [3.434, 4.455, 7.156], [9.718, 8.455, 5.63], [8.378, 7.651, 6.165], [4.191, 3.145, 10.623], [1.381, 3.548, 10.629], [3.227, 8.516, 6.636], [0.702, 5.984, 11.816], [0.155, 3.773, 13.091], [2.339, 10.078, 12.345], [3.613, 6.975, 6.309], [5.113, 3.824, 12.957], [6.146, 7.662, 10.056], [6.135, 9.835, 6.238], [8.665, 6.607, 10.376], [0.512, 7.299, 9.074], [7.698, 4.111, 16.201], [0.296, 9.447, 7.836], [5.799, 5.492, 6.613], [4.502, 3.009, 14.236], [1.293, 9.462, 10.268], [1.544, 0.15, 22.223], [5.378, 8.904, 21.744], [9.35, 2.502, 18.448], [0.175, 0.154, 23.696], [8.738, 5.834, 13.975], [9.381, 1.9, 23.323], [1.543, 7.15, 22.222], [9.381, 8.898, 23.326], [4.124, 7.012, 19.792], [5.789, 2.673, 15.158], [6.675, 3.551, 20.061], [1.004, 0.427, 14.794], [5.424, 7.153, 23.702], [5.491, 4.627, 16.424], [8.235, 0.15, 23.752], [5.0, 5.135, 19.584], [2.656, 1.9, 21.94], [0.104, 5.492, 19.62], [1.413, 0.172, 20.187], [8.842, 5.125, 18.795], [0.176, 7.153, 23.697], [8.235, 3.65, 23.75], [4.128, 8.898, 23.327], [6.792, 7.15, 22.228], [8.345, 7.119, 16.428], [0.128, 5.406, 21.739], [0.243, 1.81, 19.607], [7.904, 1.9, 21.94], [1.397, 7.148, 20.117], [1.321, 5.625, 18.086], [7.7, 3.516, 18.155], [1.543, 3.65, 22.222], [5.524, 8.978, 19.494], [8.235, 7.149, 23.753], [5.424, 0.152, 23.701], [7.904, 5.401, 21.939], [7.224, 1.396, 17.346], [5.179, 1.978, 19.602], [7.906, 8.899, 21.94], [5.424, 3.652, 23.702], [4.128, 5.399, 23.328], [0.008, 5.626, 15.629], [0.942, 3.669, 20.077], [4.128, 1.899, 23.329], [7.836, 7.001, 18.361], [6.664, 7.277, 20.067], [0.129, 8.904, 21.74], [5.378, 5.405, 21.745], [4.155, 0.201, 19.134], [0.175, 3.651, 23.695], [2.983, 3.651, 23.75], [6.452, 0.209, 20.113], [0.472, 3.148, 15.911], [9.487, 3.864, 14.721], [3.976, 3.48, 20.008], [6.793, 0.149, 22.229], [3.907, 5.296, 17.727], [9.85, 8.059, 14.515], [6.433, 5.506, 18.081], [2.983, 0.15, 23.751], [2.743, 7.096, 18.374], [0.128, 1.905, 21.738], [2.657, 8.9, 21.936], [9.548, 7.481, 19.251], [9.38, 5.4, 23.324], [6.792, 3.65, 22.228], [5.377, 1.905, 21.744], [2.963, 0.056, 14.546], [1.385, 1.402, 17.94], [2.982, 7.15, 23.75], [0.303, 8.994, 19.666], [2.656, 5.4, 21.938], [5.39, 6.641, 15.54], [4.423, 8.261, 17.555], [9.549, 0.076, 16.542], [1.943, 4.858, 16.236], [7.166, 1.48, 15.487], [0.418, 1.362, 16.364], [8.26, 0.002, 17.939], [9.475, 10.481, 19.332], [7.184, 10.244, 14.7], [7.134, 8.994, 18.16], [10.224, 9.548, 12.408], [9.734, 7.219, 12.508], [3.306, 0.407, 16.363], [3.772, 4.064, 15.269], [3.646, 1.737, 13.801], [2.697, 0.062, 18.039], [6.105, 8.705, 13.863], [8.729, 1.977, 14.579], [9.431, 10.216, 14.411], [1.759, 8.938, 18.209]]}, "structure_after_r2SCAN": {"cell_angstrom": [10.5, 10.5, 29.0], "elements": "O O Si Si O O O O O Si O O O Si Si Si O O Si O Si O O Si O Si O Si O O O O O O O Si Si O Si O Si Si Si O O O Si Si O Si O O O O Si O O Si O O O O O O Si O O O O O Si O Hf O O O O Hf Hf Hf O O O O O Hf O Hf O Hf O O O O Hf Hf O O Hf O O O Hf Hf Hf O O O O Hf O O Hf O O Hf Hf O O O O O O O O Hf O Hf O O O O Hf O O O Hf Hf O Hf O O Hf O O O O Yb Ga Ga Ga O O O O Yb O O O Ga Yb O Yb O", "tags": "01011100010100111110101100111011011000000010000101000001101110110101001122121222111121212111222212121112122211222112112212211112111212212221121211111111111111111111", "positions_angstrom": [[4.548, 9.423, 6.289], [9.805, 3.405, 9.399], [1.286, 8.733, 8.898], [0.558, 2.434, 9.862], [5.01, 9.742, 12.545], [3.779, 0.457, 10.369], [8.358, 1.677, 8.459], [8.595, 7.397, 7.752], [8.01, 4.345, 7.564], [4.724, 6.988, 10.143], [7.079, 8.586, 5.799], [0.476, 1.255, 11.008], [4.397, 6.359, 8.676], [4.321, 5.8, 7.179], [4.731, 7.581, 16.035], [3.85, 9.723, 11.434], [8.699, 8.785, 9.913], [6.192, 3.139, 17.868], [9.868, 6.605, 15.275], [0.946, 1.65, 8.441], [9.386, 7.458, 9.143], [2.76, 8.645, 8.21], [6.008, 1.411, 9.71], [4.324, 4.299, 11.778], [8.089, 6.135, 5.573], [7.242, 4.876, 6.22], [7.706, 7.92, 12.312], [4.425, 1.814, 9.763], [3.818, 8.237, 10.701], [6.336, 0.711, 5.317], [3.298, 6.836, 16.218], [4.757, 5.752, 11.18], [6.229, 2.314, 7.356], [4.524, 8.723, 14.868], [2.89, 4.443, 12.498], [0.662, 1.818, 6.83], [0.393, 9.435, 6.223], [3.767, 2.085, 8.291], [6.037, 2.273, 5.759], [2.039, 2.406, 6.254], [8.977, 3.139, 8.028], [6.831, 1.205, 8.357], [0.959, 10.308, 11.575], [0.237, 0.528, 5.924], [6.647, 10.227, 7.736], [4.456, 2.57, 5.618], [3.451, 2.866, 6.873], [7.655, 7.772, 10.721], [1.895, 8.942, 5.781], [1.333, 4.424, 11.969], [9.952, 2.892, 6.745], [6.951, 3.549, 5.247], [3.434, 4.455, 7.156], [9.718, 8.455, 5.63], [8.378, 7.651, 6.165], [4.302, 3.168, 10.615], [1.492, 3.55, 10.563], [3.227, 8.516, 6.636], [0.854, 5.942, 11.768], [0.394, 3.674, 13.047], [2.462, 10.087, 12.337], [3.613, 6.975, 6.309], [5.378, 3.853, 12.918], [6.218, 7.64, 10.057], [6.135, 9.835, 6.238], [8.694, 6.485, 10.318], [0.512, 7.299, 9.074], [8.322, 4.024, 16.218], [0.296, 9.447, 7.836], [5.799, 5.492, 6.613], [4.991, 2.995, 14.259], [1.324, 9.453, 10.269], [2.298, 0.08, 22.221], [6.133, 8.835, 21.742], [9.982, 2.379, 18.497], [0.93, 0.084, 23.694], [9.165, 5.753, 14.03], [10.135, 1.83, 23.322], [2.297, 7.08, 22.22], [10.135, 8.829, 23.324], [4.842, 7.005, 19.806], [6.365, 2.68, 15.071], [7.4, 3.472, 20.051], [1.49, 0.328, 14.855], [6.178, 7.083, 23.7], [6.084, 4.593, 16.489], [8.99, 0.08, 23.75], [5.736, 5.121, 19.625], [3.41, 1.83, 21.938], [0.805, 5.417, 19.647], [2.137, 0.104, 20.186], [9.541, 5.04, 18.832], [0.931, 7.083, 23.695], [8.99, 3.581, 23.748], [4.882, 8.829, 23.325], [7.547, 7.081, 22.226], [8.977, 7.014, 16.513], [0.883, 5.336, 21.737], [0.938, 1.734, 19.625], [8.658, 1.831, 21.938], [2.122, 7.067, 20.124], [1.988, 5.526, 18.1], [8.382, 3.473, 18.18], [2.298, 3.581, 22.221], [6.197, 8.906, 19.522], [8.989, 7.08, 23.751], [6.178, 0.082, 23.699], [8.659, 5.332, 21.937], [7.78, 1.328, 17.446], [5.898, 1.927, 19.606], [8.661, 8.83, 21.938], [6.179, 3.582, 23.7], [4.882, 5.33, 23.326], [0.563, 5.54, 15.567], [1.632, 3.591, 20.079], [4.883, 1.829, 23.327], [8.548, 6.922, 18.442], [7.358, 7.168, 20.1], [0.883, 8.835, 21.738], [6.132, 5.335, 21.743], [4.877, 0.144, 19.104], [0.93, 3.582, 23.693], [3.737, 3.581, 23.748], [7.176, 0.137, 20.11], [0.987, 3.065, 15.908], [9.935, 3.75, 14.784], [4.734, 3.446, 20.027], [7.547, 0.08, 22.227], [4.62, 5.28, 17.808], [10.297, 7.968, 14.488], [7.137, 5.447, 18.096], [3.738, 0.08, 23.749], [3.421, 7.001, 18.411], [0.883, 1.835, 21.736], [3.411, 8.831, 21.934], [10.272, 7.395, 19.296], [10.134, 5.33, 23.323], [7.546, 3.581, 22.226], [6.131, 1.836, 21.742], [3.435, 0.017, 14.526], [2.03, 1.326, 17.945], [3.737, 7.08, 23.748], [1.018, 8.923, 19.685], [3.41, 5.331, 21.936], [5.95, 6.644, 15.48], [5.027, 8.206, 17.534], [10.097, -0.015, 16.662], [2.447, 4.783, 16.229], [7.634, 1.401, 15.573], [0.952, 1.285, 16.433], [8.862, -0.029, 18.116], [10.177, 10.4, 19.43], [7.608, 10.171, 14.74], [7.802, 8.89, 18.237], [10.356, 9.555, 12.443], [9.914, 7.175, 12.515], [3.888, 0.363, 16.309], [4.33, 4.034, 15.351], [4.116, 1.725, 13.843], [3.384, -0.011, 18.028], [6.401, 8.729, 13.857], [9.234, 1.851, 14.684], [9.891, 10.132, 14.556], [2.446, 8.854, 18.22]]}, "run_times": ["melt and quench of 2 cells with the learned potential PET-MAD, 64 runs (164 atoms): 2,583 to 5,877 s each on 4 vCPUs (AMD EPYC, Intel Xeon).", "r²SCAN relaxation in VASP, 128 runs (164 atoms): 961 to 6,635 s each on 16 vCPUs (AMD EPYC, Intel Xeon).", "HSE06 single point in VASP, 4 runs (164 atoms): 1,147 to 1,885 s each on 16 vCPUs (AMD EPYC, Intel Xeon)."]}